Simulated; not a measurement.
{"material": "ZrCr₂ on 3C-SiC(001)", "family": "contacts to silicon carbide", "design": {"semiconductor": "3C-SiC", "face": "(001)", "contact": "ZrCr2"}, "name": "ZrCr₂ on 3C-SiC(001)", "semiconductor": "3C-SiC", "semiconductor_face": "(001)", "contact": "ZrCr2", "contact_structure": "relaxed from COD 1524738", "contact_space_group": "Fd-3m", "spin": "none, so any magnetic order is left out", "terminating_element": null, "segregated_element": null, "method": "Periodic cells of alternating semiconductor and contact, each with two interfaces and its own orientation of the contact, which takes the strain. The learned potential PET-MAD chose each cell's endings and arrangement. Our DFT code then relaxed all but the semiconductor's middle in r²SCAN (PAW, 480 eV). A barrier joins r²SCAN's Fermi level to the bulk's HSE06 band edges through the electrostatic potential in that middle, with spin–orbit coupling in the valence edge. It and the interface energy are means of the cell's two interfaces. The interface energy is against the bulk semiconductor and the strained contact, whose strain energy is the learned potential's, at the chemical potentials given, which are in the middle of any range that is left free, and against the pure element for any added atoms. That with no reservoir has each cell at the potentials that favour it least, of those that the two crystals allow. A relaxation has settled once its forces are under 0.12 eV/Å and the next step promises under 0.03 eV, or once they are under 0.35 eV/Å and two steps have gained under 0.03 eV.", "check_against_measurements": {"summary": "This method failed its comparison with measurements on such contacts. Against 8 published barriers of cleanly laid or reacted contacts on bare 6H-SiC, it was 0.39 eV off (root mean square), and 0.18 eV too high on average. Seven more, on oxygen-covered 3C-SiC, were 0.71 eV too low. Over all 15, the difference between two contacts was 0.51 eV off, which is worse than the 0.41 eV of predicting none, and had the right sign in only 12 of 23 pairs that differ by 0.2 eV or more. Most compounds, and interface energies, are unchecked. The calculated gaps are 0.11 to 0.14 eV under the measured ones in Hara's thesis (Kyoto University). So these values are this method's, and aren't known to be a real contact's.", "properties": {}}, "notes": ["with one cell, the barrier is that of the arrangement found, and another search could give a different one", "every interface is clean and at 0 K; the search lets the outer 3 to 4 Å of each crystal mix, which for a reactive metal can take up most or all of the contact, as that may be only 11 Å thick", "the search is short and can miss the lowest arrangement, and the barriers have no image lowering or band bending", "the k-mesh is shifted to leave out the zone's centre, so states at a band's very edge aren't sampled; a negative barrier means that the Fermi level lies in the band, and its size is rough", "VASP supplied the band edges' small steps from the k-mesh to the true extrema, and the spin–orbit shift"], "electron_barrier_eV": 0.65, "hole_barrier_eV": 1.57, "hse06_band_gap_eV": 2.22, "interface_energy_J_per_m2": 1.78, "interface_energy_with_no_reservoir_J_per_m2": 1.96, "values_are": "means over the cells", "cells_without_a_result": 0, "barrier_standard_error_eV": 0.31, "barrier_standard_error_is": "from the difference between a cell's two interfaces", "chemical_potentials_against_the_elements_eV": {"Si": -0.36, "C": -0.36, "Zr": 0.0, "Cr": 0.0}, "cells": [{"contact_face": "(100)", "contact_strains_percent": [-3.1, -3.1], "area_angstrom2": 47.4, "formula": "C45Cr25Si48Zr14", "electron_barrier_eV": 0.65, "hole_barrier_eV": 1.57, "interface_energy_J_per_m2": 1.78, "rough_electron_barriers_at_the_semiconductors_upper_and_lower_faces_from_the_field_in_its_middle_eV": [0.34, 0.96], "k_mesh": [4, 4, 1], "largest_force_eV_per_angstrom": 0.088, "relaxation_settled": true, "thickest_mixed_layer_angstrom": 0.3, "contact_atoms": 39, "contact_atoms_over_3.6_angstrom_from_the_semiconductors": 22, "structure_from_the_learned_potential": {"lattice_angstrom": [[3.079, 6.157, 0.0], [-6.157, 3.079, 0.0], [3.94, 1.575, 32.839]], "species": ["Cr", "Cr", "Cr", "Cr", "Zr", "Zr", "Cr", "Cr", "Cr", "Cr", "Zr", "Zr", "Si", "Si", "Si", "Si", "C", "C", "C", "C", "C", "Si", "Si", "Si", "Si", "Si", "C", "C", "C", "C", "C", "Si", "Si", "Si", "Si", "Si", "C", "C", "C", "C", "C", "Si", "Si", "Si", "Si", "Si", "C", "C", "C", "C", "C", "Si", "Si", "Si", "Si", "Si", "C", "C", "C", "C", "C", "Si", "Si", "Si", "Si", "Si", "C", "C", "C", "C", "C", "Si", "Si", "Si", "Si", "Si", "C", "C", "C", "C", "C", "Si", "Si", "Si", "Si", "Si", "C", "C", "C", "C", "C", "Si", "Si", "Si", "Si", "Si", "C", "C", "C", "C", "C", "Si", "Si", "Cr", "Si", "Si", "Zr", "Zr", "Cr", "Cr", "Cr", "Cr", "Zr", "Zr", "Cr", "Cr", "Cr", "Cr", "Zr", "Zr", "Cr", "Cr", "Cr", "Cr", "Zr", "Zr", "Cr", "Cr", "Cr", "Cr", "Zr", "Zr"], "cartesian_positions_angstrom": [[-2.301, 8.336, -14.279], [-0.026, 1.567, -14.258], [-1.547, 6.053, -14.159], [-0.787, 3.828, -14.127], [-2.701, 1.84, -13.254], [-4.175, 6.519, -13.211], [-4.791, 3.831, -12.627], [2.357, 6.043, -12.431], [-2.542, 4.518, -12.376], [-0.112, 5.235, -12.265], [-0.338, 2.646, -11.206], [-1.755, 7.711, -10.892], [0.881, 6.956, -10.775], [1.534, 4.643, -10.456], [-4.158, 4.495, -10.396], [-1.652, 4.762, -10.224], [-4.641, 6.109, -9.378], [-1.486, 3.133, -9.266], [-4.564, 3.075, -9.253], [1.486, 6.09, -9.213], [-1.564, 6.228, -9.156], [-6.136, 3.101, -8.228], [-3.043, 3.053, -8.206], [0.003, 3.074, -8.169], [-3.102, 6.176, -8.166], [-0.035, 6.16, -8.127], [-3.099, 7.722, -7.094], [0.004, 1.539, -7.092], [-3.088, 4.617, -7.087], [-3.062, 1.546, -7.065], [0.007, 4.606, -7.06], [-1.543, 7.705, -6.0], [-4.615, 4.614, -5.996], [-1.547, 4.616, -5.993], [-1.532, 1.541, -5.987], [1.541, 4.625, -5.983], [-4.622, 3.08, -4.898], [1.541, 3.078, -4.899], [1.541, 6.162, -4.892], [-1.54, 3.08, -4.894], [-1.54, 6.162, -4.904], [0.0, 6.157, -3.81], [-3.079, 3.079, -3.81], [-3.079, 6.157, -3.81], [0.0, 0.0, -3.81], [0.0, 3.079, -3.81], [-3.079, 1.539, -2.721], [-3.079, 4.618, -2.721], [-3.079, 7.696, -2.721], [0.0, 1.539, -2.721], [0.0, 4.618, -2.721], [1.539, 4.618, -1.633], [-1.539, 1.539, -1.633], [-1.539, 4.618, -1.633], [-1.539, 7.696, -1.633], [-4.618, 4.618, -1.633], [1.539, 6.157, -0.544], [-1.539, 3.079, -0.544], [-1.539, 6.157, -0.544], [-4.618, 3.079, -0.544], [1.539, 3.079, -0.544], [-3.079, 6.157, 0.544], [0.0, 0.0, 0.544], [0.0, 3.079, 0.544], [0.0, 6.157, 0.544], [-3.079, 3.079, 0.544], [-3.079, 7.696, 1.633], [0.0, 1.539, 1.633], [0.0, 4.618, 1.633], [-3.079, 1.539, 1.633], [-3.079, 4.618, 1.633], [-1.539, 4.618, 2.721], [-1.539, 7.696, 2.721], [-4.618, 4.618, 2.721], [1.539, 4.618, 2.721], [-1.539, 1.539, 2.721], [-1.539, 6.157, 3.81], [-4.618, 3.079, 3.81], [1.539, 3.079, 3.81], [1.539, 6.157, 3.81], [-1.539, 3.079, 3.81], [-0.003, 3.076, 4.902], [-0.007, 6.146, 4.898], [-3.072, 3.095, 4.895], [-3.076, 6.148, 4.896], [0.002, -0.002, 4.897], [-3.08, 1.55, 5.954], [-3.094, 7.674, 5.979], [0.021, 1.541, 5.986], [-0.026, 4.604, 6.01], [-3.058, 4.63, 6.026], [-1.538, 7.74, 7.023], [-1.55, 1.508, 7.037], [1.517, 4.6, 7.07], [-4.595, 4.611, 7.096], [-1.542, 4.629, 7.176], [1.491, 6.132, 8.053], [-1.515, 3.017, 8.145], [-4.686, 3.103, 8.181], [-1.437, 6.218, 8.234], [1.521, 3.063, 8.247], [-0.162, 0.078, 9.16], [-0.053, 3.042, 9.366], [-1.477, 7.603, 9.45], [-2.346, 2.332, 9.7], [-3.661, 6.861, 9.72], [0.363, 5.791, 10.06], [-4.088, 4.271, 10.16], [-0.607, 1.497, 11.182], [-1.402, 3.881, 11.342], [-2.987, 8.472, 11.378], [-2.192, 6.07, 11.412], [1.226, 3.453, 12.175], [-3.337, 1.914, 12.192], [-5.279, 3.823, 13.105], [1.642, 6.129, 13.111], [-3.016, 4.606, 13.16], [-0.632, 5.376, 13.164], [-2.592, 7.296, 14.064], [-1.053, 2.665, 14.026], [0.113, 6.912, 14.954], [-4.532, 5.368, 14.964], [0.876, 4.577, 14.964], [-3.746, 3.057, 14.97], [-0.279, 0.359, 15.888], [-1.832, 4.981, 15.882], [-2.213, 2.281, 16.813], [-3.743, 6.905, 16.839], [0.112, 3.048, 16.791], [-1.415, 7.699, 16.813], [-4.152, 4.202, 17.757], [0.479, 5.748, 17.685]]}, "structure_relaxed_in_r2scan": {"lattice_angstrom": [[3.079, 6.157, 0.0], [-6.157, 3.079, 0.0], [3.946, 1.565, 32.88]], "species": ["Cr", "Cr", "Cr", "Cr", "Zr", "Zr", "Cr", "Cr", "Cr", "Cr", "Zr", "Zr", "Si", "Si", "Si", "Si", "C", "C", "C", "C", "C", "Si", "Si", "Si", "Si", "Si", "C", "C", "C", "C", "C", "Si", "Si", "Si", "Si", "Si", "C", "C", "C", "C", "C", "Si", "Si", "Si", "Si", "Si", "C", "C", "C", "C", "C", "Si", "Si", "Si", "Si", "Si", "C", "C", "C", "C", "C", "Si", "Si", "Si", "Si", "Si", "C", "C", "C", "C", "C", "Si", "Si", "Si", "Si", "Si", "C", "C", "C", "C", "C", "Si", "Si", "Si", "Si", "Si", "C", "C", "C", "C", "C", "Si", "Si", "Si", "Si", "Si", "C", "C", "C", "C", "C", "Si", "Si", "Cr", "Si", "Si", "Zr", "Zr", "Cr", "Cr", "Cr", "Cr", "Zr", "Zr", "Cr", "Cr", "Cr", "Cr", "Zr", "Zr", "Cr", "Cr", "Cr", "Cr", "Zr", "Zr", "Cr", "Cr", "Cr", "Cr", "Zr", "Zr"], "cartesian_positions_angstrom": [[-2.3, 8.368, -14.224], [-0.015, 1.578, -14.254], [-1.545, 6.126, -14.164], [-0.764, 3.849, -14.12], [-2.665, 1.854, -13.249], [-4.169, 6.543, -13.189], [-4.733, 3.866, -12.59], [2.378, 6.092, -12.422], [-2.534, 4.486, -12.356], [-0.092, 5.25, -12.294], [-0.29, 2.689, -11.176], [-1.74, 7.757, -10.887], [0.917, 7.013, -10.745], [1.529, 4.669, -10.459], [-4.166, 4.493, -10.376], [-1.636, 4.765, -10.217], [-4.637, 6.112, -9.392], [-1.502, 3.114, -9.263], [-4.557, 3.086, -9.228], [1.488, 6.096, -9.203], [-1.552, 6.231, -9.16], [-6.134, 3.103, -8.212], [-3.047, 3.047, -8.178], [0.002, 3.069, -8.168], [-3.09, 6.18, -8.168], [-0.03, 6.158, -8.114], [-3.098, 7.719, -7.092], [0.007, 1.542, -7.082], [-3.085, 4.618, -7.084], [-3.06, 1.54, -7.051], [0.005, 4.602, -7.057], [-1.543, 7.702, -5.996], [-4.612, 4.615, -5.992], [-1.547, 4.614, -5.99], [-1.529, 1.539, -5.98], [1.542, 4.624, -5.982], [-4.622, 3.078, -4.897], [1.541, 3.08, -4.897], [1.542, 6.159, -4.89], [-1.54, 3.08, -4.892], [-1.54, 6.159, -4.902], [0.0, 6.157, -3.81], [-3.079, 3.079, -3.81], [-3.079, 6.157, -3.81], [0.0, 0.0, -3.81], [0.0, 3.079, -3.81], [-3.079, 1.539, -2.721], [-3.079, 4.618, -2.721], [-3.079, 7.696, -2.721], [0.0, 1.539, -2.721], [0.0, 4.618, -2.721], [1.539, 4.618, -1.633], [-1.539, 1.539, -1.633], [-1.539, 4.618, -1.633], [-1.539, 7.696, -1.633], [-4.618, 4.618, -1.633], [1.539, 6.157, -0.544], [-1.539, 3.079, -0.544], [-1.539, 6.157, -0.544], [-4.618, 3.079, -0.544], [1.539, 3.079, -0.544], [-3.079, 6.157, 0.544], [0.0, 0.0, 0.544], [0.0, 3.079, 0.544], [0.0, 6.157, 0.544], [-3.079, 3.079, 0.544], [-3.079, 7.696, 1.633], [0.0, 1.539, 1.633], [0.0, 4.618, 1.633], [-3.079, 1.539, 1.633], [-3.079, 4.618, 1.633], [-1.539, 4.618, 2.721], [-1.539, 7.696, 2.721], [-4.618, 4.618, 2.721], [1.539, 4.618, 2.721], [-1.539, 1.539, 2.721], [-1.539, 6.157, 3.81], [-4.618, 3.079, 3.81], [1.539, 3.079, 3.81], [1.539, 6.157, 3.81], [-1.539, 3.079, 3.81], [-0.003, 3.076, 4.902], [-0.007, 6.15, 4.897], [-3.074, 3.1, 4.894], [-3.077, 6.152, 4.898], [0.004, 0.003, 4.899], [-3.085, 1.558, 5.949], [-3.089, 7.676, 5.983], [0.023, 1.54, 5.991], [-0.023, 4.606, 6.004], [-3.069, 4.637, 6.028], [-1.53, 7.749, 7.011], [-1.554, 1.513, 7.033], [1.516, 4.611, 7.076], [-4.599, 4.631, 7.118], [-1.54, 4.626, 7.164], [1.482, 6.134, 8.05], [-1.517, 3.02, 8.125], [-4.702, 3.104, 8.194], [-1.433, 6.253, 8.234], [1.517, 3.08, 8.281], [-0.192, 0.107, 9.164], [-0.075, 3.108, 9.379], [-1.47, 7.626, 9.425], [-2.356, 2.4, 9.703], [-3.582, 6.811, 9.7], [0.36, 5.829, 10.12], [-4.171, 4.273, 10.216], [-0.628, 1.539, 11.203], [-1.386, 3.876, 11.358], [-3.018, 8.499, 11.391], [-2.165, 6.111, 11.428], [1.258, 3.469, 12.225], [-3.334, 1.936, 12.211], [-5.27, 3.844, 13.126], [1.619, 6.155, 13.147], [-3.01, 4.599, 13.185], [-0.635, 5.381, 13.157], [-2.577, 7.318, 14.08], [-1.038, 2.682, 14.058], [0.116, 6.926, 14.981], [-4.513, 5.39, 14.99], [0.883, 4.594, 15.0], [-3.73, 3.065, 14.994], [-0.272, 0.382, 15.922], [-1.821, 4.998, 15.921], [-2.195, 2.306, 16.854], [-3.733, 6.925, 16.866], [0.134, 3.078, 16.829], [-1.402, 7.711, 16.845], [-4.141, 4.218, 17.798], [0.497, 5.769, 17.745]]}}], "notes_on_the_results": {"notes": ["the search could add or remove atoms at the chemical potentials given, as if from a reservoir, and the interface energy includes what that gained; had the two crystals been their only source, with pure elements left over, the same cells would give 1.96 J/m², or less if those elements reacted in turn"]}, "run_times": ["structure search with the learned potential PET-MAD (132 atoms): 653 s on 16 vCPUs (AMD EPYC).", "r²SCAN relaxation in our DFT code (132 atoms): 125 s on 16 vCPUs (Intel Xeon).", "r²SCAN single point in our DFT code (132 atoms): 581 s on 16 vCPUs (Intel Xeon)."]}